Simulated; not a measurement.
{"formula": "NiTi2O5", "space_group": "Cmcm", "property": "band gap", "method": {"name": "HSE06, without phonons or spin–orbit coupling", "program": "dft", "known_error": "In our tests on 44 magnetic insulators of 3d metals, HSE06 missed the measured gap, mostly an edge of absorption, by 0.7 eV on average, and was usually too wide."}, "notes": ["Excitations within a partly filled d shell can absorb light far below this gap.", "Coordinates of k are in the reciprocal axes of the conventional cell.", "The remaining notes are on the crystal's structure and ground state.", "r²SCAN+U can choose the wrong magnetic order, or give one to a crystal that really has none."], "values": {"band_gap_eV": 3.33, "gap_type": "direct", "valence_top_at": "zone-boundary point k = (0, 1, 0)", "conduction_bottom_at": "zone-boundary point k = (0, 1, 0)", "least_direct_gap_eV": 3.33, "sizes_of_the_largest_moments_within_atomic_spheres_μB": {"Ni": 1.69}}, "structure": {"cell": {"a": 3.789, "b": 9.612, "c": 9.963}, "sites": [["Ni", "4c", 0, 0.1941, 0.25], ["Ti", "8f", 0, 0.1354, 0.5678], ["O", "4c", 0, 0.7758, 0.25], ["O", "8f", 0, 0.0468, 0.1128], ["O", "8f", 0, 0.3153, 0.0624]], "relaxed_in": "r²SCAN+U (U = 2.4 eV on Ni and 1.4 eV on Ti)", "starting_structure": "a calculated one from the Open Quantum Materials Database"}, "ground_state": {"method": "r²SCAN+U", "program": "dft", "energy_above_hull_meV_per_atom": 34, "band_gap_eV": 2.52, "magnetic_order": "antiferromagnetic"}, "run_times": {"this_property": ["HSE06 single point with band energies (16 atoms, 81 k-points, bands at 2 k-points, spin-polarised): 3.2 min on 16 vCPUs (AMD EPYC)."]}}